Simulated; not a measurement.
{"formula": "C15H9Br3N2O4S", "space_group": "P-1", "property": "relaxed structure and formation energy", "method": {"name": "r²SCAN+rVV10", "program": "dft", "known_error": "On molecular and organic crystals with hydrogen in our tests, none with a Hubbard U, it put 14 formation energies 0.1 eV per atom below their measured enthalpies, and made volumes 5% too small, on average. Its competing phases and elements may have used any of our builds. Put on one zero, their energies agreed within 0.13 meV per atom in nine of ten, but about one magnetic run in fifty ended in another state."}, "notes": ["The hull is built from a list of measured and predicted phases of these elements, in the same method. Most of those were relaxed by a learned potential and then loosely by DFT, which in a few left the potential's cell as it was.", "The formation energy leaves out zero-point energy, which matters with so much hydrogen, and in our tests those of compounds rich in N–H bonds lay 0.06 to 0.19 eV per atom below their measured enthalpies.", "The cohesive energy is relative to free atoms, and not to free molecules.", "An organic compound can lie far above the hull and still keep, since its bonds change only over high barriers.", "The groups are judged by their atoms' distances, and leave out bonds to metals.", "A label such as C1 counts that element's sites, in the structure's order.", "The formation energy is relative to graphite, H₂ molecules, O₂ molecules, N₂ molecules, orthorhombic S₈ and solid Br₂.", "Our list of phases has no other structure of this formula, so none was compared.", "In a crystal of molecules, the gap in r²SCAN+rVV10 was typically 35 to 45% narrower than by G₀W₀ in our tests."], "values": {"formation_energy_eV_per_atom": -0.172, "energy_above_hull_meV_per_atom": 306, "cohesive_energy_eV_per_atom": 5.03, "band_gap_eV": 2.68, "gap_is_direct": false, "least_direct_gap_eV": 2.71, "density_g_per_cm3": 2.3, "volume_Å3_per_atom": 11.76, "magnetic_order": "none", "covalent_groups_of_non_metals_per_formula_unit": {"C15H9Br3N2O4S": 1}, "dimensions_of_bonding": 0, "is_polar": false, "nearest_neighbours_Å": {"H–O": 1.01, "H–N": 1.02, "C–H": 1.08, "C–O": 1.24, "C–C": 1.37, "O–S": 1.44, "C–Br": 1.89}, "neighbours": {"C1 and C5": "1 N at 1.40 to 1.42 Å and 2 C at 1.37 to 1.45 Å", "C2, C9, C12, C13, C14 and C15": "1 H at 1.08 Å and 2 C at 1.38 to 1.40 Å (C–C–C 118 to 121°)", "C3": "1 O at 1.24 Å, 1 N at 1.36 Å and 1 C at 1.45 Å", "C4, C6 and C7": "2 C at 1.38 to 1.40 Å (122 to 123° apart) and 1 Br at 1.89 Å", "C8": "1 O at 1.33 Å and 2 C at 1.37 and 1.46 Å", "C10": "3 C (1 at 1.40, 1 at 1.41 and 1 at 1.46 Å)", "C11": "2 C at 1.38 and 1.41 Å (122° apart) and 1 S at 1.76 Å", "H1": "1 N at 1.02 Å, facing 1 O at 2.00 Å (N–H···O 150°)", "H2": "1 N at 1.02 Å, facing 1 Br at 2.66 Å (N–H···Br 146°), with 1 N to the side at 2.22 Å (N–H···N 108°)", "H3, H5, H6, H7, H8 and H9": "1 C at 1.08 Å", "H4": "1 O at 1.01 Å, facing 1 O at 1.63 Å (O–H···O 150°)", "O1": "1 C at 1.24 Å", "O2": "1 H at 1.01 Å and 1 C at 1.33 Å", "O3 and O4": "1 S at 1.44 Å", "N1": "1 H at 1.02 Å and 2 C at 1.36 and 1.40 Å (C–N–C 126°)", "N2": "1 H at 1.02 Å, 1 C at 1.42 Å and 1 S at 1.64 Å (C–N–S 116°)", "S": "2 O at 1.44 Å (119° apart), 1 N at 1.64 Å and 1 C at 1.76 Å", "Br1, Br2 and Br3": "1 C at 1.89 Å"}, "lowest_mixture_of_other_formulas": [{"formula": "C", "share_of_atoms": 0.387}, {"formula": "NH4Br", "space_group": "P-43m", "share_of_atoms": 0.353, "formation_energy_eV_per_atom": -0.6, "structure_is_from": "the Materials Project"}, {"formula": "CO2", "space_group": "Pa-3", "share_of_atoms": 0.162, "formation_energy_eV_per_atom": -1.384, "structure_is_from": "the Materials Project"}, {"formula": "(H3O)Br", "space_group": "R3m", "share_of_atoms": 0.049, "formation_energy_eV_per_atom": -0.827, "structure_is_from": "the Materials Project"}, {"formula": "S2Br2", "space_group": "Aea2", "share_of_atoms": 0.039, "formation_energy_eV_per_atom": -0.05, "structure_is_from": "the Materials Project"}, {"formula": "S", "share_of_atoms": 0.01}], "energy_above_that_mixture_meV_per_atom": 306}, "structure": {"cell": {"a": 7.205, "b": 8.701, "c": 12.908, "alpha": 82.31, "beta": 85.84, "gamma": 89.89}, "sites": [["C", "2i", 0.0166, 0.2267, 0.3934], ["C", "2i", 0.0353, 0.7271, 0.4241], ["C", "2i", 0.0726, 0.6345, 0.7747], ["C", "2i", 0.0889, 0.7125, 0.5261], ["C", "2i", 0.1211, 0.659, 0.8787], ["C", "2i", 0.1222, 0.1877, 0.5994], ["C", "2i", 0.1771, 0.1446, 0.4219], ["C", "2i", 0.1955, 0.5403, 0.9434], ["C", "2i", 0.23, 0.122, 0.5238], ["C", "2i", 0.2734, 0.5643, 0.0414], ["C", "2i", 0.3049, 0.7147, 0.0654], ["C", "2i", 0.325, 0.4387, 0.1124], ["C", "2i", 0.3769, 0.7401, 0.1582], ["C", "2i", 0.3982, 0.4637, 0.2053], ["C", "2i", 0.4213, 0.6134, 0.2292], ["H", "2i", -0.0253, 0.837, 0.9432], ["H", "2i", 0.0342, 0.8657, 0.7418], ["H", "2i", 0.118, 0.678, 0.3636], ["H", "2i", 0.1499, 0.402, 0.8491], ["H", "2i", 0.3107, 0.3217, 0.0936], ["H", "2i", 0.3519, 0.0548, 0.5438], ["H", "2i", 0.4022, 0.8579, 0.1721], ["H", "2i", 0.4396, 0.3651, 0.2588], ["H", "2i", 0.4793, 0.6318, 0.3018], ["O", "2i", 0.067, 0.5028, 0.7476], ["O", "2i", 0.205, 0.3969, 0.9189], ["O", "2i", 0.2089, 0.0063, 0.0145], ["O", "2i", 0.435, 0.886, 0.8962], ["N", "2i", 0.0373, 0.7659, 0.7091], ["N", "2i", 0.1006, 0.8104, 0.9083], ["S", "2i", 0.2726, 0.8725, 0.9684], ["Br", "2i", 0.1845, 0.1451, 0.7401], ["Br", "2i", 0.3257, 0.6248, 0.5484], ["Br", "2i", 0.3281, 0.0587, 0.3186]], "relaxed_in": "r²SCAN+rVV10", "before_relaxation": {"source": "a measured one from the Crystallography Open Database", "space_group": "P-1", "cell": {"a": 7.508, "b": 8.749, "c": 13.067, "alpha": 83.62, "beta": 86.28, "gamma": 87.68}, "sites": [["C", "2i", 0.0137, 0.2192, 0.3945], ["C", "2i", 0.0352, 0.7323, 0.4267], ["C", "2i", 0.0696, 0.6459, 0.7707], ["C", "2i", 0.0909, 0.7214, 0.5271], ["C", "2i", 0.1194, 0.6678, 0.875], ["C", "2i", 0.1224, 0.1895, 0.5946], ["C", "2i", 0.1741, 0.1443, 0.4203], ["C", "2i", 0.1899, 0.5507, 0.9372], ["C", "2i", 0.2282, 0.1271, 0.5201], ["C", "2i", 0.2687, 0.5711, 0.0339], ["C", "2i", 0.3054, 0.7197, 0.0575], ["C", "2i", 0.3152, 0.4462, 0.1026], ["C", "2i", 0.3789, 0.7424, 0.1475], ["C", "2i", 0.3905, 0.4713, 0.1956], ["C", "2i", 0.4184, 0.6144, 0.2182], ["H", "2i", 0.0118, 0.8798, 0.8931], ["H", "2i", 0.056, 0.8627, 0.7303], ["H", "2i", 0.1034, 0.6874, 0.3753], ["H", "2i", 0.1471, 0.406, 0.8575], ["H", "2i", 0.2971, 0.3467, 0.0878], ["H", "2i", 0.3345, 0.0741, 0.5362], ["H", "2i", 0.4024, 0.8412, 0.1617], ["H", "2i", 0.4211, 0.3873, 0.2419], ["H", "2i", 0.4641, 0.6286, 0.2808], ["O", "2i", 0.057, 0.5166, 0.7438], ["O", "2i", 0.1955, 0.4078, 0.9118], ["O", "2i", 0.2151, 0.0147, 0.0094], ["O", "2i", 0.4238, 0.8836, 0.8929], ["N", "2i", 0.0404, 0.7763, 0.707], ["N", "2i", 0.1041, 0.8207, 0.9051], ["S", "2i", 0.2717, 0.8761, 0.9633], ["Br", "2i", 0.1907, 0.1548, 0.7321], ["Br", "2i", 0.3201, 0.6337, 0.5493], ["Br", "2i", 0.325, 0.0616, 0.3177]]}}, "measured": ["Measured at an unlisted temperature: a = 7.508 Å, b = 8.749 Å, c = 13.067 Å, α = 83.62°, β = 86.28° and γ = 87.68° (Arshad et al., Acta Crystallographica E, 2009; COD 2224135). The relaxed volume is 6.0% smaller. In the measured cell, the relaxed fractional coordinates put every atom but H within 0.16 Å of its measured place, and every H within 0.76 Å. A measured place of H is often rough, above all where it was found with X-rays, which hardly see H and put it too near the atom that it is bonded to."], "notes_on_the_results": {"notes": ["DFT reaches this structure both by itself and after a learned potential has taken the relaxation's first steps. No distortion of lower symmetry was looked for, except any that an order of spins or orbitals brings, so the crystal may be unstable against one.", "Its volume ends 6% smaller than in the measured structure from which it began. The calculation leaves out thermal and zero-point expansion.", "The strongest bonds, judged by their lengths, form separate C₁₅H₉O₄N₂SBr₃ groups, and the shortest contact between those is H–O at 2.00 Å. Between atoms other than H it is O–N at 2.93 Å.", "No moments survive from a start with parallel spins.", "The band gap is indirect, from Γ to the zone-boundary point k = (0.5, 0, 0.5). The least direct gap lies at the zone-boundary point k = (0.5, 0.5, 0.5). Here k is in the reciprocal axes of the conventional cell."]}, "run_times": {"relaxation_and_ground_state": ["The learned potential PET-MAD, first guess at the structure, which DFT may not use (68 atoms): 65 s on 4 vCPUs (AMD EPYC).", "r²SCAN+rVV10 single point, 2 runs (68 atoms, 12 k-points, spin-polarised): 13 to 22 s each on 16 vCPUs.", "r²SCAN+rVV10 relaxation, 4 runs (68 atoms): from 12 s (18 k-points, 2 steps) to 45 s (8 k-points, 12 steps) on 16 vCPUs, summing to 2.3 min.", "r²SCAN+rVV10 single point with band energies, 2 runs (68 atoms, 18 k-points): 27 s (bands at 52 k-points) and 33 s (bands at 83 k-points) on 16 vCPUs (AMD EPYC).", "Together these used 66 vCPU-minutes."]}}